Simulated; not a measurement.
{"formula": "Hf5Al3N", "space_group": "P6_3/mcm", "property": "vacancy", "of": {"defect": "Al vacancy", "charge": 0}, "method": {"name": "r²SCAN supercell, relaxed in a fixed cell", "program": "dft", "known_error": "In 25 pure metals the vacancy's energy was 0.3 eV from the measured one on average and up to 1.1 eV off; no alloy or metallic compound was checked, and of magnetic compounds only two oxides, whose O vacancies were 0.3 and 0.9 eV too high."}, "notes": ["It is in a supercell of 54 atoms that repeats every 9.8 Å.", "Its cell was run without spin, so no moment was looked for.", "In the compound the chemical potential of Al is at most its element's, and wherever it is lower, the vacancy costs less by as much.", "The values leave out spin–orbit coupling."], "caution": "Some of these results are doubtful; see the notes after them.", "structure": {"cell": {"a": 8.053, "c": 5.651}, "sites": [["Hf", "4d", "1/3", "2/3", 0], ["Hf", "6g", 0.225, 0, 0.25], ["Al", "6g", 0.5962, 0, 0.25], ["N", "2b", 0, 0, 0]], "relaxed_in": "r²SCAN", "starting_structure": "a calculated one from the Materials Project"}, "values": {"formation_energy_with_its_atom_put_in_its_element_eV": 2.83, "the_same_with_no_atom_moved_eV": 3.05, "element_as": "fcc Al (space group Fm-3m)", "change_of_net_moment_muB": null}, "ground_state": {"method": "r²SCAN", "program": "dft", "energy_above_hull_meV_per_atom": 50, "magnetic_order": "none"}, "notes_on_the_results": {"notes": ["Relaxing moves the nearest atoms: 9 Hf by between 0.17 Å inwards and 0.09 Å outwards; 2 Al by 0.01 to 0.12 Å outwards.", "A learned potential (PET-OMat) finds the crystal itself ready to distort, which may be its own error, so DFT started from the undistorted crystal. Other minima weren't looked for, and one may be lower."]}, "run_times": {"this_property": ["The learned potential PET-OMat, relaxations of a supercell with a vacancy (53 atoms, 1 defect position): 50 s on 16 vCPUs (AMD EPYC).", "r²SCAN relaxation in a fixed cell, 2 runs (3×3×3 k-mesh): 1.9 min (53 atoms, 6 steps) and 1.9 min (54 atoms, 5 steps) on 16 vCPUs (AMD EPYC).", "r²SCAN single point, 4 runs: from 56 s (53 atoms, 3×3×3 k-mesh) to 4.7 min (53 atoms, 175 k-points) on 16 vCPUs (AMD EPYC), summing to 12 min.", "r²SCAN single point (18 atoms, 81 k-points): 13 s on 4 vCPUs (AMD EPYC).", "Together these used 4.6 vCPU-hours.", "Its runs, timed or not, include those on the perfect crystal, but not any shared ones behind its element's energy."]}}